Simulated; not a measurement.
{"formula": "Sc2Ge2O7", "space_group": "C2/m", "property": "point defect", "of": {"defect": "Zr on Sc's site"}, "method": {"name": "r²SCAN supercell at one k-point, searched from several starting structures in PBEsol, corrected for its size, and set against HSE06's band edges", "program": "VASP 6.6.1, with our DFT code for the band edges and the permittivity, and pydefect 0.10.1 for the correction", "known_error": "Twenty donors' levels were 0.15 eV from measured ones on average, but the seven deeper than 0.1 eV were 0.4 off and the worst 1.4; formation energies were 0.5 eV off for Schottky and Frenkel pairs, nearly all in halides, and a like calculation of neutral oxygen vacancies was 0.8 eV off."}, "notes": ["Charges from +1 to −3 were calculated, in a supercell of 66 atoms whose images lie 9.8 Å apart. There, at one mean-value k-point, away from Γ, VASP relaxed 17 defect structures with PBEsol, and then, with r²SCAN, the best at each charge that the defect held. A relaxation stops, often at its first step in the second functional, once it is predicted to gain under 4 meV more in the first or 8 meV in the second, and that gain is counted. One that runs out of steps may have up to 50 meV left. The size correction (after Kumagai and Oba) uses a static permittivity of 12 to 43 by axis.", "Only the nearest neighbours are listed, so longer bonds may be left out.", "The remaining notes are on the crystal's structure and ground state.", "The gap in r²SCAN is typically 20 to 30% too narrow, by our tests."], "caution": "Some of these results are doubtful; see the notes after them.", "structure": {"cell": {"a": 6.569, "b": 8.696, "c": 4.921, "beta": 102.68}, "sites": [["Sc", "4g", 0, 0.3093, 0], ["Ge", "4i", 0.2369, 0, 0.4039], ["O", "2c", 0, 0, 0.5], ["O", "4i", 0.4128, 0, 0.7296], ["O", "8j", 0.2382, 0.1669, 0.2046]], "relaxed_in": "r²SCAN", "starting_structure": "a calculated one from the Open Quantum Materials Database"}, "values": {"stable_charges": null, "transition_levels": null, "formation_energy_with_fermi_level_at_valence_band_top_eV": null, "formation_energy_with_fermi_level_in_mid_gap_eV": null}, "ground_state": {"method": "r²SCAN", "program": "our DFT code", "energy_above_hull_meV_per_atom": 11, "magnetic_order": "none"}, "notes_on_the_results": {"notes": ["The perfect crystal gains by a distortion that a defect or a carrier set off in another calculation, so it is probably unstable at 0 K, and these numbers are for the undistorted form.", "The band edges are HSE06's, by our DFT code, 6.3 eV apart. Aligned by the mean electrostatic potential, HSE06's valence-band top lies 0.78 eV below r²SCAN's, and its conduction-band bottom 0.45 eV above r²SCAN's, whose gap is 5.11 eV with the supercell's settings. Unless it is said below, a deep level stays put while those edges move, so its depth changes by that edge's shift.", "The defect's levels aren't settled, since at a charge of −3 the whole cell rearranged. Started from the same rearrangement, the perfect supercell gains nothing that matters in PBEsol, so the rearrangement is the defect's own, and reaches too far for this cell.", "The study goes on without counting those runs of the defect, so none of the numbers below is settled. That leaves no calculated state at a charge of −3, though one there may be stable. It may lie far lower, so any formation energy below may be far too high, and any charge beyond those that were calculated is a guess. As the Fermi level rises through the gap, the defect's charge goes from +1 to −1, then −2. (+1/−1) lies 4.51 eV above the valence-band top and 1.83 eV below the conduction-band bottom. It takes more than one electron at once (negative U), and there the charge 0 lies 0.49 eV higher with its electron self-trapped (and its self-interaction taken out). (−1/−2) lies 5.13 eV above the valence-band top and 1.20 eV below the conduction-band bottom. A missing state could only deepen the donor level.", "At a charge of +1, it has 6 O at 2.05 to 2.15 Å, where Sc had 6 O at 2.07 to 2.18 Å. At a charge of −1, it has 7 O at 2.01 to 2.32 Å, where Sc had 6 O at 2.07 to 2.18 Å, and one O atom has moved 1.8 Å towards the defect's site. At a charge of −2, with one unpaired electron and 50% of the atoms' spin on two Ge, it has 7 O at 2.08 to 2.25 Å, where Sc had 6 O at 2.07 to 2.18 Å, and one O atom has moved 2.3 Å towards the defect's site.", "Formation energy, not settled: −0.13 eV with the Fermi level in mid-gap (−3.30 eV at the valence-band top and −1.83 eV at the conduction-band bottom), under the conditions of growth that favour the defect most, with chemical potentials, counted from the elements at 0 K, of −5.90 eV for Zr and −5.65 eV for Sc, in equilibrium with elemental Ge, solid Sc₂GeO₅ from the Materials Project and solid ZrGeO₄ from the Materials Project. Where the energy is below zero, the defect would form until it had moved the Fermi level. These energies put the crystal 3 meV per atom above its competing phases of other formulas, which is within the functional's error, so it is taken as level with them, which narrows the chemical potentials' range or fixes them.", "At a charge of 0 the defect can capture a hole from the valence-band top, which frees 5.00 eV. Its luminescence isn't settled, since its levels aren't, so these numbers are only for information. The atoms then move, by 7.5 amu^½ Å in mass-weighted distance, and give 2.39 eV to phonons, so the emission peaks at 2.60 eV. Of that relaxation, 0.39 eV is the correction for the cell's size, mostly for the ions' polarisation beyond it. The motion and its forces are only those within the cell. By the forces that set off that motion, the phonons' mean energy is 53 meV, and so the Huang–Rhys factor is 45. That makes the band 0.84 eV wide at half its height in the cold, and 0.95 eV at 300 K. The two states' parabolas cross 0.71 eV up, which is the classical barrier to capture without light. Any error in HSE06's gap passes into these energies. This capture is at the level (+1/0), 5.00 eV above the valence-band top and 1.34 eV below the conduction-band bottom. That isn't among the levels above, since the state at a charge of 0 misses being stable by 0.49 eV where it comes nearest. In that state the electron traps itself. 36% of its orbital is on one Ge, with 37% in all on two O nearby. The Ge's 4 bonds to O, of 1.74 to 1.78 Å, lengthen by between 0.08 and 0.18 Å. At one O, the angle between its two bonds closes from 160° to 116°.", "At a charge of −1 and −3 at least one starting structure didn't settle, or rearranged the whole cell, and is left out. Where Zr has a partly filled d or f shell, its levels are less sure, since r²SCAN misplaces such a shell.", "These further numbers aren't settled. A state at a charge of −3 isn't counted, since the whole cell rearranged. If it is counted, then by r²SCAN's own states, at +1, 0, −1, −2 and −3, without the trapped one, (−1/−3) lies 1.38 eV below the conduction-band bottom.", "The remaining notes are on the crystal's structure and ground state.", "The crystal lies 11 meV per atom above another structure of this formula, one from the Materials Project in space group Fd-3m."]}, "run_times": {"this_property": ["Our DFT code, r²SCAN single point (11 atoms, 80 k-points): 5 s on 4 vCPUs (AMD EPYC).", "Our DFT code, HSE06 single point with band energies (11 atoms, 48 k-points, bands at 2 k-points): 27 s on 16 vCPUs (AMD EPYC).", "Our DFT code, r²SCAN single point with band energies (11 atoms, 144 k-points, bands at 4 k-points): 7 s on 4 vCPUs (AMD EPYC).", "Our DFT code, r²SCAN DFPT Γ-point phonons, permittivity and Born charges with their ground state (11 atoms, 80 k-points, further k-points of its own for the field's response): 20 s on 16 vCPUs (AMD EPYC).", "pydefect, finite-size charge corrections, 27 runs: 2 to 3 s each on 4 vCPUs, summing to 67 s.", "Its runs, timed or not, include those on the perfect crystal, and any on an element, but not those behind its hull of competing phases."]}}